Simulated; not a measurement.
{"formula": "Ba(OH)Br", "space_group": "Pnma", "property": "point defect", "of": {"defect": "interstitial H"}, "method": {"name": "r²SCAN supercell at one k-point, searched from several starting structures in PBEsol, relaxed in VASP, given its energies by single points in our DFT code, corrected for its size, and set against HSE06's band edges", "program": "VASP 6.6.1 for the supercells' structures, with our DFT code for their energies, our DFT code for the band edges and the permittivity, and pydefect 0.10.1 for the correction", "known_error": "Hydrogen's levels were 0.07 eV from measured ones on average in eight semiconductors, though in wide gaps it came out deep where a shallow state is also seen; formation energies were 0.5 eV off for Schottky and Frenkel pairs, nearly all in halides, and a like calculation of neutral oxygen vacancies was 0.8 eV off. All those tests but the oxygen vacancies' had VASP's energies for the supercells, and not our DFT code's. The cells weren't relaxed again in our DFT code, which would usually change the energies only slightly."}, "notes": ["Charges from +1 to −1 were calculated, in a supercell of 64 atoms whose images lie 11.6 Å apart. There, at one mean-value k-point, away from Γ, VASP relaxed eleven defect structures with PBEsol, and then, with r²SCAN, the best at each charge that the defect held. A relaxation stops, often at its first step in the second functional, once it is predicted to gain under 4 meV more in the first or 8 meV in the second, and that gain is counted. One that runs out of steps may have up to 50 meV left. The size correction (after Kumagai and Oba) uses a static permittivity of 7.3 to 12.3 by axis.", "Only its likeliest places were calculated, so a lower one may have been missed. Only the nearest neighbours are listed, so longer bonds may be left out. HSE06 often makes so wide a gap too narrow, by a few tenths of an eV or, in the widest, by over 2 eV, so levels may lie further from one edge or both than is given, and one just inside the true gap may be missed. The edges' error also passes into the formation energies of charged states, and of those with a shallow or localised carrier.", "The remaining notes are on the crystal's structure and ground state.", "The gap in r²SCAN is typically 20 to 30% too narrow, by our tests."], "caution": "Some of these results are doubtful; see the notes after them.", "structure": {"cell": {"a": 7.606, "b": 4.391, "c": 10.523}, "sites": [["Ba", "4c", 0.1966, 0.25, 0.0919], ["O", "4c", 0.3612, 0.25, 0.4624], ["H", "4c", 0.2645, 0.25, 0.4032], ["Br", "4c", 0.4654, 0.25, 0.8227]], "relaxed_in": "r²SCAN", "starting_structure": "a calculated one from the Materials Project"}, "values": {"host_band_gap_eV": 5.75, "stable_charges": [1, -1], "transition_levels": [{"charges": "+1/-1", "above_valence_band_eV": 4.13, "below_conduction_band_eV": 1.62}], "formation_energy_with_fermi_level_at_valence_band_top_eV": {"+1": -2.16, "-1": 6.1}, "formation_energy_with_fermi_level_in_mid_gap_eV": 0.72, "growth_for_these_energies": {"favours_the_defect": "most", "chemical_potentials_from_elements_at_0_K_eV": {"H": -0.71}, "in_equilibrium_with": ["H₂ gas at 1000 K and 1 bar"]}, "opposite_growth": {"chemical_potentials_from_elements_at_0_K_eV": {"H": -1.49}, "in_equilibrium_with": ["O₂ gas at 1000 K and 1 bar", "solid Ba₂OBr₂ from the Materials Project"], "adds_to_formation_energy_eV": 0.78}}, "ground_state": {"method": "r²SCAN", "program": "our DFT code", "energy_above_hull_meV_per_atom": 0, "magnetic_order": "none"}, "notes_on_the_results": {"notes": ["Aligned by the mean electrostatic potential, HSE06's valence-band top lies 0.63 eV below r²SCAN's, and its conduction-band bottom 0.12 eV above r²SCAN's, whose gap is 5.00 eV with the supercell's settings. Unless it is said below, a deep level stays put while those edges move, so its depth changes by that edge's shift.", "The formation energies and levels are from single points in our DFT code with r²SCAN, at the same k-point, on the structures that VASP relaxed: the perfect cell's and the defect's at charges of +1, 0 and −1, and also as the trapped electron distorts it. The elements' energies are our DFT code's too, as the chemical potentials are. The structures, the spins and the orbitals that decide which states count are VASP's. So are r²SCAN's own gap and band edges above.", "The level (+1/−1) takes more than one electron at once (negative U), and there the charge 0 lies 1.05 eV higher with its electron self-trapped (and its self-interaction taken out).", "At a charge of +1, it has 2 O at 1.14 to 1.29 Å, and 2 H atoms have moved 0.8 to 0.9 Å towards it. At a charge of −1, it has 1 H at 1.32 Å.", "These further numbers aren't settled. The distortion that traps the electron costs 3.23 eV, so that its light would peak at 1.95 eV.", "With the Fermi level at the valence-band top, the formation energy is 3.02 eV at a charge of 0. By these runs that charge is never stable.", "Br₂, H₂ and O₂ are taken as no richer than at 1000 K and 1 bar, and all else is at 0 K. Steam and hydrogen's other gaseous compounds are counted only as solids at 0 K, so in a crystal that hydrogen reduces easily the true formation energy is higher. With the Fermi level less than 2.16 eV above the valence-band top its energy is below zero, so it would form until it had pushed the Fermi level back."]}, "run_times": {"this_property": ["Our DFT code, r²SCAN single point (16 atoms, 36 k-points): 8 s on 4 vCPUs (AMD EPYC).", "Our DFT code, HSE06 single point (16 atoms, 20 k-points): 41 s on 16 vCPUs (AMD EPYC).", "Our DFT code, r²SCAN single point with band energies (16 atoms, 72 k-points, bands at 4 k-points): 14 s on 4 vCPUs (AMD EPYC).", "Our DFT code, r²SCAN DFPT Γ-point phonons, permittivity and Born charges with their ground state (16 atoms, 36 k-points, further k-points of its own for the field's response): 35 s on 16 vCPUs (AMD EPYC).", "pydefect, finite-size charge corrections, 16 runs: 1 to 4 s each on 4 vCPUs, summing to 31 s.", "Our DFT code, r²SCAN single point, 5 runs (1 k-point): from 41 s (64 atoms) to 1.9 min (65 atoms, spin-polarised) on 4 vCPUs (Intel Xeon), summing to 5.2 min.", "Our DFT code, r²SCAN single point with band energies (16 atoms, 72 k-points, bands at 14 k-points): 35 s on 4 vCPUs (Intel Xeon).", "Its runs, timed or not, include those on the perfect crystal, and any on an element, but not those behind its hull of competing phases."]}}